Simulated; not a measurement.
{"title": "Dissociative adsorption, on bare TiN(100): AlMe₂(OiPr) monomer dissociates at its bond to Me", "sort": "dissociative adsorption", "process": "Steps of this sort occur in chemical vapour and atomic layer deposition. These molecules and this surface are one of many combinations that were calculated for comparison, and need not be a working process.", "equation": "AlMe₂(OiPr) → AlMe(OiPr)* + Me*", "notation": "A star marks what is bound to the surface. Me is methyl and OiPr is isopropoxo. AlMe₂(OiPr) arrives as a monomer. Such compounds can form dimers or chains, and the energies leave out what it takes to part those.", "surface": "bare TiN(100)", "molecules": ["AlMe₂(OiPr), isopropoxodimethylaluminium (DMAI)"], "series": [{"series": "on several surfaces: AlMe₂(OiPr) monomer dissociates at its bond to Me", "what_changes": "the surface", "here": "bare TiN(100)"}, {"series": "on bare TiN(100): a precursor of Al dissociates at its bond to Me", "what_changes": "the rest of the precursor", "here": "AlMe₂(OiPr) monomer"}], "method": {"slab": "The slab was cut from the bulk crystal, with 4 atomic layers. The lowest 2 are held at the bulk's places. The cell has r²SCAN+rVV10's own lattice constants. For this record DFT relaxed all but the 52 held atoms of the slab's 104 (Ti₅₂N₅₂), in a periodic cell of 10.77 by 10.77 Å at 90° (1.16 nm²) that is 25 Å high.", "dft": "Plane-wave PAW DFT in our DFT code, with a cutoff of 540 eV (around which the plane waves fade out), a 3×3 mesh of k-points centred on Γ, Gaussian smearing of 0.2 eV and a dipole correction. Each gas is one molecule in a box, at the same cutoff. Structures were converged on r²SCAN+rVV10's own forces, to 0.03 eV/Å unless a doubt says otherwise, by our optimiser, in which a learned potential only chooses the next point. Each energy is then a single point with a search for lower electronic states, magnetic ones included. The values in rev-vdW-DF2 and RPBE are such single points on r²SCAN+rVV10's structures, and not those methods' own minima or saddles. RPBE has no dispersion term, so can put a state that dispersion binds, as it does a large adsorbed molecule, far too high.", "search": "Paths were searched with the potential PET-MAD (PET-MAD-S 1.6, learned from r²SCAN without spin), with D3(BJ) added. From 6 choices of reacting atoms it relaxed 280 poses with the bonds half made, tried to climb from 50 of them to saddles, and drove the bonds from 20 other starts, and found 27 paths, repeats included. The choices were of these sorts: with the molecule's Al brought to an N atom bonded to five Ti, and its C to a Ti atom bonded to five N; over one Ti atom; with the molecule's Al brought to a Ti atom bonded to five N, and its C to a Ti atom bonded to five N. A second learned potential made 174 further searches for saddles and relaxed 200 poses of the adsorbed gas. The path that is given began as the second potential's proposal. 10 of the lowest paths were then tried in DFT. The record gives one that runs downhill from the gas if there is one, and otherwise the lowest, preferring those without side reactions. Each saddle has a negative curvature in DFT, and was followed down on both sides. A lower path, or another reaction altogether, may exist. Any barrier between the gas and the path's start wasn't searched for in DFT.", "zero_point_terms": "They are harmonic, from the vibrations of 16 atoms at and around the reacting bonds, with all the others held. Each is for r²SCAN+rVV10's own states, and needn't suit a method whose value is between others. None is given for a value whose free molecule isn't wholly among those atoms.", "warnings": "The optimiser's points go through the program's interface for dynamics, which can warn of a trajectory's energy whenever the search jumps to an unrelated structure. A real change of electronic state at a given structure shows against its single point, and is then listed as a doubt."}, "known_errors": ["This sort of step missed our check against measurements. Against 10 barriers from the gas to the dissociation of H₂, CH₄ and NH₃ on elemental metals, derived from experiments, r²SCAN+rVV10 was off by 0.34 eV on average (55% of their mean size), and too low in 9. Of 24 differences over 0.3 eV between those cases, r²SCAN+rVV10 had the right sign in 24, and was off by 0.26 eV (35%) on average. Most of the references are for a rigid face, where ours relaxes. That of H₂ on Ru is on the way in from the gas, where ours is a later saddle. No precursor was checked.", "In 97 random steps of this kind, searched with one potential, a second search with twice the tries found a path more than 0.1 eV lower, or one with no barrier, in 16, where barriers averaged 0.9 eV. Three slower ones hadn't ended, and neither search can find a mechanism that wasn't among its routes.", "On our structures, mostly of non-metals, VASP's single points repeated 133 of r²SCAN+rVV10's barriers to 0.008 eV on average (1% of their mean size), and 159 reaction energies to 0.012 eV (1%). A finer k-mesh moved such values by under 0.01 eV on average (under 1%), and by 0.17 eV at most.", "Reactions weren't tested so.", "Energies are electronic ones, extrapolated to no smearing, with no zero-point, thermal or entropy terms and no spin–orbit coupling. They hold for this slab and coverage, and the slab's size wasn't varied for this case."], "doubts": ["Some of these results are doubtful; see the notes after them."], "reacting_bonds": {"site_and_mechanism": "over one Ti atom", "bonds_to_break": ["Al105–C106"], "pairs_that_the_search_drew_together": ["Al105–Ti82", "C106–Ti82"]}, "outcome": "One saddle was found on the path.", "values": [{"quantity": "barrier", "definition": "The energy of the saddle less that of the adsorbed complex. The path itself starts 0.07 eV above the latter, and no barrier between those two was calculated.", "eV": {"r²SCAN+rVV10": 2.01, "rev-vdW-DF2": 1.9, "RPBE": 1.8}, "agreement": "The slab's 2 methods with dispersion span 0.11 eV, or 5% of r²SCAN+rVV10's value.", "zero_point_term_to_add_eV": {"r²SCAN+rVV10": -0.05}}, {"quantity": "saddle's energy from the gas", "definition": "The energy of the saddle less that of the reactants apart. It's negative where the saddle lies below the gas's level.", "eV": {"rev-vdW-DF2": -0.54, "RPBE": 1.07}}, {"quantity": "reverse barrier", "definition": "The energy of the saddle less that of the path's end.", "eV": {"r²SCAN+rVV10": 0.02, "rev-vdW-DF2": 0.01, "RPBE": 0.0}, "agreement": "The slab's 2 methods with dispersion span 0.01 eV.", "zero_point_term_to_add_eV": {"r²SCAN+rVV10": -0.01}}, {"quantity": "adsorption energy", "definition": "The energy of the adsorbed complex less that of the reactants apart. It's negative where the gas binds, before it reacts. Only places near the reacting sites were searched.", "eV": {"r²SCAN+rVV10": -2.89, "rev-vdW-DF2": -2.44, "RPBE": -0.72}, "agreement": "The slab's 2 methods with dispersion agree on the sign, and span 0.45 eV, or 16% of r²SCAN+rVV10's value. RPBE, without dispersion, has the same sign as r²SCAN+rVV10."}, {"quantity": "reaction energy", "definition": "The energy of the path's end less that of the reactants apart. It's negative where the step releases energy. The product is the minimum in which this path ends, and may not be the lowest.", "eV": {"r²SCAN+rVV10": -0.9, "rev-vdW-DF2": -0.55, "RPBE": 1.07}, "agreement": "The slab's 2 methods with dispersion agree on the sign, and span 0.35 eV, or 39% of r²SCAN+rVV10's value. RPBE, without dispersion, has the opposite sign to r²SCAN+rVV10."}, {"quantity": "reaction energy to the lowest product found", "definition": "The same equation's energy, to the lowest product found, which DFT relaxed from a like state that this or another case had reached on the same face. This case's series take this value. In it Al105 is bonded to O117, N102 and C110; C106 is bonded to H107, H109, H108 and Ti85.", "eV": {"r²SCAN+rVV10": -1.51, "rev-vdW-DF2": -1.07, "RPBE": 0.53}, "agreement": "The slab's 2 methods with dispersion agree on the sign, and span 0.44 eV, or 29% of r²SCAN+rVV10's value. RPBE, without dispersion, has the opposite sign to r²SCAN+rVV10."}], "rate_constants": {"about": "log₁₀ of rates in s⁻¹ over one saddle at one site, by harmonic transition-state theory. Each takes its method's energies, and r²SCAN+rVV10's quantum vibrations of the atoms that the zero-point terms cover, with those under 50 cm⁻¹ raised to that. The spread is that of the methods with dispersion. It isn't the whole error, since tunnelling, other paths, anharmonic motion and the other atoms' entropy are left out. None is given where a barrier is too low for the theory, or from a molecule that the method binds by under 3kT. They haven't been checked against measurements, and aren't rates of growth or etching.", "tables": [{"of": "From the adsorbed complex over the saddle. The molecule can desorb instead, so this doesn't rank gases by how readily they react.", "rates": [{"celsius": 100, "log10_per_second": {"r²SCAN+rVV10": -13.5, "rev-vdW-DF2": -12.0, "RPBE": -10.6}, "spread_in_decades": 1.5}, {"celsius": 200, "log10_per_second": {"r²SCAN+rVV10": -7.8, "rev-vdW-DF2": -6.6, "RPBE": -5.5}, "spread_in_decades": 1.2}, {"celsius": 300, "log10_per_second": {"r²SCAN+rVV10": -4.1, "rev-vdW-DF2": -3.1, "RPBE": -2.2}, "spread_in_decades": 1.0}, {"celsius": 400, "log10_per_second": {"r²SCAN+rVV10": -1.5, "rev-vdW-DF2": -0.6, "RPBE": 0.1}, "spread_in_decades": 0.9}]}]}, "notes": ["rev-vdW-DF2's values are less sure, since the program warned of the saddle and the path's end (density in vacuum).", "RPBE's values are less sure, since the program warned of the saddle and the path's end (density in vacuum)."], "states": {"about": "All of these are r²SCAN+rVV10's, unless a key names another method. An atom's number is its place in the cell, and a bonded neighbour is any atom within about 1.3 times the sum of the covalent radii, which at a saddle can be a mere contact. Energies count from the surface before the step, with any arriving gas far away. An imaginary wavenumber is from DFT's curvature along a direction that the optimiser's model gave, so its size is a lower limit. Where a molecule has no bound empty level, its LUMO is a state of its box. A d band's centre is taken from 10 eV below the Fermi level to 5 eV above. The dipole is the whole cell's, and is positive where its positive end is on top.", "in_order": [{"state": "the surface before the step", "is": "a minimum", "bonded_neighbours_Å": {"Ti82": "N69 2.00, N104 2.12, N95 2.12, N103 2.12, N94 2.12"}, "bader_charges_e": {"Ti82": 1.84}, "work_function_eV": 2.79, "d_band_centres_from_the_fermi_level_eV": {"Ti82": 0.6}, "dipole_e_Å": -0.14}, {"state": "the arriving gas", "is": "a molecule of AlC₅H₁₃O", "lengths_Å": {"Al105–C106": 1.94}, "bonded_neighbours_Å": {"Al105": "O117 1.70, C106 1.94, C110 1.95", "C106": "H108 1.09, H109 1.09, H107 1.09, Al105 1.94"}, "bader_charges_e": {"Al105": 2.4, "C106": -0.76}, "homo_lumo_gap_eV": {"r²SCAN+rVV10": 5.97}}, {"state": "the adsorbed complex", "is": "a minimum off the path, the lowest that was found with the gas whole, which may lie at another site", "energy_eV": -2.89, "lengths_Å": {"Al105–C106": 1.99, "Al105–N100": 1.91, "O117–Ti91": 2.1}, "bonded_neighbours_Å": {"Ti91": "N104 2.03, N78 2.09, N103 2.13, N101 2.14, N100 2.24, O117 2.10", "N100": "Al105 1.91, Ti88 2.19, Ti90 2.19, Ti87 2.19, Ti65 2.20, Ti91 2.24", "Al105": "O117 1.79, N100 1.91, C110 1.98, C106 1.99", "C106": "H109 1.09, H107 1.10, H108 1.10, Al105 1.99", "O117": "C115 1.42, Al105 1.79, Ti91 2.10"}, "bader_charges_e": {"Ti91": 1.92, "N100": -2.05, "Al105": 2.45, "C106": -0.73, "O117": -1.4, "sum over the atoms from the gas": 0.0}, "work_function_eV": 2.7, "dipole_e_Å": -0.1, "other_bonds_since_the_reactants": "Ti91–O117 and N100–Al105 formed"}, {"state": "the path's start", "is": "a minimum", "energy_eV": -2.82, "lengths_Å": {"Al105–C106": 2.0, "Al105–Ti82": 2.93, "C106–Ti82": 2.73}, "other_bonds_since_the_reactants": "Ti81–O117 and N94–Al105 formed"}, {"state": "the saddle", "is": "a saddle", "lengths_Å": {"Al105–C106": 3.34, "Al105–Ti82": 3.54, "C106–Ti82": 2.19}, "imaginary_wavenumber_per_cm": 110, "bonded_neighbours_Å": {"Ti82": "N104 2.07, N95 2.10, N103 2.18, N94 2.24, N69 2.26, C106 2.19", "Al105": "O117 1.73, N94 1.91, N102 2.30, C110 1.95", "C106": "H108 1.09, H109 1.10, H107 1.10, Ti82 2.19"}, "bader_charges_e": {"Ti82": 1.94, "Al105": 2.42, "C106": -0.4, "sum over the atoms from the gas": 0.23}, "work_function_eV": 2.81, "dipole_e_Å": -0.17, "other_bonds_since_the_reactants": "Ti81–O117, N94–Al105 and N102–Al105 formed"}, {"state": "the path's end", "is": "a minimum", "energy_eV": -0.9, "lengths_Å": {"Al105–C106": 3.59, "Al105–Ti82": 3.7, "C106–Ti82": 2.17}, "bonded_neighbours_Å": {"Ti82": "N104 2.08, N95 2.09, N103 2.18, N94 2.26, N69 2.28, C106 2.17", "Al105": "O117 1.73, C110 1.95, N94 1.99, N102 2.06", "C106": "H108 1.10, H109 1.10, H107 1.10, Ti82 2.17"}, "bader_charges_e": {"Ti82": 1.94, "Al105": 2.44, "C106": -0.4, "sum over the atoms from the gas": 0.25}, "work_function_eV": 2.88, "dipole_e_Å": -0.22, "other_bonds_since_the_reactants": "Ti81–O117, N94–Al105 and N102–Al105 formed"}]}, "structures": {"about": "Positions in Å of the reacting groups and the atoms that hold them, with the vacuum along +z. The slab is periodic in its plane, so two bonded atoms may be printed a cell apart. The minima and saddles are r²SCAN+rVV10's.", "the path's start": "N69 9.94 4.14 10.25; Ti81 8.19 1.64 12.34; Ti82 9.94 4.22 12.29; N94 10.37 2.07 12.51; N95 12.03 4.57 12.37; N102 8.70 -0.44 12.35; N103 7.85 3.75 12.35; N104 9.52 6.23 12.39; Al105 10.14 2.20 14.41; C106 10.21 4.11 15.01; H107 9.62 4.06 15.94; H108 9.79 4.98 14.49; H109 11.23 4.38 15.29; C110 11.41 1.02 15.35; H111 12.45 1.31 15.17; H112 11.34 -0.04 15.06; H113 11.25 1.05 16.43; C114 6.57 2.49 15.71; C115 7.47 1.30 15.42; C116 8.15 0.78 16.67; O117 8.44 1.64 14.43; H118 5.81 2.23 16.45; H119 6.05 2.82 14.80; H120 7.16 3.33 16.08; H121 6.85 0.49 14.99; H122 8.80 -0.06 16.44; H123 8.75 1.57 17.13; H124 7.41 0.46 17.40", "the saddle": "N69 9.94 4.13 10.26; Ti81 8.09 1.77 12.27; Ti82 9.95 4.21 12.53; N94 10.33 2.00 12.58; N95 12.02 4.55 12.37; N102 8.77 -0.36 12.55; N103 7.83 3.77 12.34; N104 9.53 6.23 12.38; Al105 9.70 1.05 14.11; C106 10.02 4.32 14.71; H107 10.54 3.49 15.21; H108 9.00 4.36 15.12; H109 10.54 5.24 15.02; C110 10.91 0.12 15.31; H111 11.81 -0.27 14.83; H112 10.42 -0.72 15.81; H113 11.25 0.82 16.09; C114 6.31 2.73 15.64; C115 7.10 1.46 15.40; C116 7.64 0.88 16.70; O117 8.16 1.74 14.50; H118 5.44 2.53 16.28; H119 5.93 3.15 14.71; H120 6.94 3.48 16.11; H121 6.44 0.71 14.92; H122 8.16 -0.06 16.52; H123 8.34 1.58 17.15; H124 6.83 0.69 17.40", "the path's end": "N69 9.94 4.13 10.26; Ti81 8.08 1.80 12.26; Ti82 9.96 4.21 12.54; N94 10.31 1.97 12.58; N95 12.01 4.54 12.37; N102 8.77 -0.36 12.58; N103 7.83 3.78 12.34; N104 9.53 6.23 12.38; Al105 9.57 0.85 14.05; C106 10.01 4.35 14.71; H107 10.52 3.50 15.19; H108 8.99 4.38 15.10; H109 10.53 5.26 15.03; C110 10.84 -0.02 15.25; H111 11.78 -0.33 14.78; H112 10.41 -0.91 15.72; H113 11.11 0.68 16.04; C114 6.29 2.75 15.62; C115 7.07 1.47 15.40; C116 7.60 0.91 16.70; O117 8.14 1.73 14.50; H118 5.44 2.58 16.28; H119 5.89 3.15 14.68; H120 6.94 3.52 16.05; H121 6.40 0.73 14.93; H122 8.12 -0.04 16.54; H123 8.30 1.61 17.16; H124 6.78 0.72 17.41"}, "notes_on_the_results": {"doubts": ["The program warned of the electronic state or energy of the path's start (density in vacuum).", "The program warned of the electronic state or energy of the saddle (density in vacuum).", "The program warned of the electronic state or energy of the path's end (density in vacuum)."]}, "run_times": ["search for the step's paths with the learned potential PET-MAD and D3(BJ) (124 atoms): 8,001 s on 16 vCPUs (AMD EPYC).", "first guesses at the step's saddles with the learned potential PET-MAD and D3(BJ) (124 atoms): 327 s on 16 vCPUs (Intel Xeon).", "searches for saddles and their ends with a learned potential, and not DFT, 3 runs (124 atoms): 48 to 225 s each on one shared H100.", "turning groups about their bonds, with no energies: 2 s on 4 vCPUs (AMD EPYC).", "relaxations with a learned potential, and not DFT, 2 runs (124 atoms): 49 to 65 s each on one shared H100.", "checks of the proposed structures with the learned potential PET-MAD and D3(BJ) (124 atoms): 278 s on 8 vCPUs (AMD EPYC).", "r²SCAN+rVV10 relaxation in our DFT code, with the learned potential PET-MAD choosing the steps, 6 runs (104 to 124 atoms): 229 to 737 s each on 16 vCPUs (AMD EPYC, AMD EPYC 9755, Intel Xeon).", "r²SCAN+rVV10 single point in our DFT code, with a search for lower electronic states, 9 runs (104 to 124 atoms): 736 to 2,277 s each on 16 vCPUs (AMD EPYC, AMD EPYC 9755, Intel Xeon).", "r²SCAN+rVV10 relaxation of a molecule in our DFT code, with the learned potential PET-MAD choosing the steps (20 atoms): 46 s on 8 vCPUs (AMD EPYC).", "r²SCAN+rVV10 single point of a molecule in our DFT code, with a search for lower electronic states (20 atoms): 35 s on 8 vCPUs (AMD EPYC).", "r²SCAN+rVV10 search for saddles and their ends in our DFT code, with the learned potential PET-MAD choosing the steps (124 atoms): 11,940 s on 16 vCPUs (Intel Xeon).", "search for the lowest product with the learned potential PET-MAD and D3(BJ) (124 atoms): 284 s on 16 vCPUs (Intel Xeon).", "rev-vdW-DF2 single point in our DFT code, with a search for lower electronic states, 2 runs (104 to 124 atoms): 700 to 1,186 s each on 16 vCPUs (AMD EPYC 9755).", "RPBE single point in our DFT code, with a search for lower electronic states, 2 runs (104 to 124 atoms): 407 to 869 s each on 16 vCPUs (AMD EPYC, AMD EPYC 9755).", "rev-vdW-DF2 single point of a molecule in our DFT code, with a search for lower electronic states (20 atoms): 29 s on 8 vCPUs (AMD EPYC).", "RPBE single point of a molecule in our DFT code, with a search for lower electronic states (20 atoms): 18 s on 8 vCPUs (AMD EPYC).", "rev-vdW-DF2 single points on 3 structures in our DFT code, with a search for lower electronic states (124 atoms): 2,682 s on 16 vCPUs (Intel Xeon).", "RPBE single points on 3 structures in our DFT code, with a search for lower electronic states (124 atoms): 1,538 s on 16 vCPUs (AMD EPYC).", "r²SCAN+rVV10 force constants by finite differences in our DFT code, 4 runs (104 to 124 atoms): 1,372 to 7,940 s each on 16 vCPUs (AMD EPYC, AMD EPYC 9755).", "r²SCAN+rVV10 force constants by finite differences in our DFT code (20 atoms): 292 s on 8 vCPUs (AMD EPYC)."]}